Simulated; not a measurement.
{"formula": "La3AlSe2", "space_group": "Immm", "property": "relaxed structure and formation energy", "method": {"name": "r²SCAN+rVV10", "program": "dft"}, "notes": ["A learned potential took the relaxation's first steps, and DFT finished it. No distortion of lower symmetry was looked for, except any that an order of spins or orbitals brings, so the crystal may be unstable against one.", "The hull is built from a list of measured and predicted phases of these elements, in the same method. Most of those were relaxed by a learned potential and then loosely by DFT, which in a few left the potential's cell as it was.", "The states at the Fermi level are averaged over about 0.1 eV.", "A label such as La1 counts that element's sites, in the structure's order.", "The formation energy is relative to double hcp La, fcc Al and trigonal Se.", "Our list of phases has no other structure of this formula, so none was compared."], "structure": {"cell": {"a": 4.255, "b": 6.185, "c": 13.539}, "sites": [["La", "2a", 0, 0, 0], ["La", "4i", 0, 0, 0.3274], ["Al", "2d", 0.5, 0, 0.5], ["Se", "4j", 0.5, 0, 0.1657]], "relaxed_in": "r²SCAN+rVV10", "before_relaxation": {"source": "a guess, made by putting other elements into a known structure and scaling its cell", "space_group": "Immm", "cell": {"a": 4.293, "b": 6.181, "c": 13.41}, "sites": [["La", "2a", 0, 0, 0], ["La", "4i", 0, 0, 0.3306], ["Al", "2d", 0.5, 0, 0.5], ["Se", "4j", 0.5, 0, 0.1665]]}}, "values": {"formation_energy_eV_per_atom": -1.593, "energy_above_hull_meV_per_atom": 79, "cohesive_energy_eV_per_atom": 5.23, "band_gap_eV": 0.0, "states_at_fermi_level_per_eV_per_atom": 0.34, "unenhanced_sommerfeld_coefficient_mJ_per_K2_per_mol_of_atoms": 0.79, "density_g_per_cm3": 5.61, "volume_Å3_per_atom": 29.69, "magnetic_order": "none", "dimensions_of_bonding": 3, "is_polar": false, "nearest_neighbours_Å": {"La–Se": 3.05, "La–Al": 3.09}, "neighbours": {"La1": "4 Se at 3.09 Å and 2 Al at 3.09 Å", "La2": "4 Se (2 at 3.05 and 2 at 3.09 Å) and 2 Al at 3.16 Å [LaSe₄, with angles of 88, 91 and 177°]", "Al": "6 La (2 at 3.09 and 4 at 3.16 Å) [octahedron, angles 85 to 95°]", "Se": "6 La (2 at 3.05 and 4 at 3.09 Å) [SeLa₆ octahedron]"}, "lowest_mixture_of_other_formulas": [{"formula": "LaSe", "space_group": "Fm-3m", "share_of_atoms": 0.667, "formation_energy_eV_per_atom": -2.274, "structure_is_from": "the Materials Project"}, {"formula": "LaAl", "space_group": "Cmcm", "share_of_atoms": 0.333, "formation_energy_eV_per_atom": -0.467, "structure_is_from": "the Materials Project"}], "energy_above_that_mixture_meV_per_atom": 79}, "notes_on_the_results": {"notes": ["Through its 4 Se, La1 shares edges with 4 La, and corners with 12 La (La–Se–La 91 to 179°). Through its 4 Se, La2 shares edges with 5 La, and corners with 10 La (La–Se–La 88 to 179°). That count leaves out Al.", "No lower state came from starting with parallel or opposed spins."], "on_the_method": {"known_error": "On compounds with a large volume per atom in our tests, it missed measured formation enthalpies by 0.06 eV per atom and volumes by 1.7% on average. Its competing phases and elements may have used any of our builds. Put on one zero, their energies agreed within 0.13 meV per atom in nine of ten, but about one magnetic run in fifty ended in another state."}}, "run_times": {"relaxation_and_ground_state": ["The learned potential PET-MAD, first guess at the structure, which DFT may not use (6 atoms): 15 s on 4 vCPUs (AMD EPYC).", "r²SCAN+rVV10 single point, 9 runs (6 atoms): from 7 s (200 k-points, light settings) to 16 s (480 k-points) on 4 vCPUs (AMD EPYC), summing to 97 s.", "r²SCAN+rVV10 single point, 4 runs (12 atoms, spin-polarised, light settings): from 8 s (100 k-points) to 12 s (120 k-points) on 16 vCPUs (AMD EPYC), summing to 40 s.", "r²SCAN+rVV10 relaxation (6 atoms, 240 k-points, 4 steps): 9 s on 16 vCPUs (AMD EPYC).", "r²SCAN+rVV10 single point with band energies (6 atoms, 243 k-points, bands at 210 k-points): 9 s on 16 vCPUs (AMD EPYC).", "Together these used 23 vCPU-minutes."]}}